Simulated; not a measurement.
{"formula": "Ba8BiP4", "space_group": "C2/m", "property": "plasma frequency and Fermi velocity", "method": {"name": "r²SCAN+rVV10", "program": "The DFT code and BoltzTraP2 26.3.1", "known_error": "In our tests on 28 metals, its plasma frequencies missed the measured ones by 13% in the median and were mostly too high, most of all in the magnets Fe and FeSn, at 1.7 and 2.6 times the measured."}, "notes": ["BoltzTraP2 interpolated the bands from 282 irreducible k-points. The sums over the Fermi surface are at 300 K, without spin–orbit coupling. The plasma frequency is Drude's, unscreened. All electrons are taken to have one mean free path λ, which isn't calculated. Correlations that make electrons heavier are left out.", "These are the figures of the magnetic order that is given, and can change much with that order."], "caution": "Some of these results are doubtful; see the notes after them.", "values": {"plasma_frequency_eV": 0.61, "rms_fermi_velocity_1e5_m_per_s": 2.08, "resistivity_times_mean_free_path_1e-16_ohm_m2": 319, "lowest_plasma_frequency_eV": 0.45, "highest_plasma_frequency_eV": 0.71, "resistivity_times_mean_free_path_along_best_axis_1e-16_ohm_m2": 214, "resistivity_times_mean_free_path_along_worst_axis_1e-16_ohm_m2": 671, "spin_polarisation_of_current_percent": -10}, "structure": {"cell": {"a": 16.263, "b": 9.306, "c": 11.328, "beta": 133.13}, "sites": [["Ba", "4i", 0.0037, 0, 0.3171], ["Ba", "4i", 0.4757, 0, 0.2842], ["Ba", "8j", 0.2337, 0.2296, 0.2961], ["Bi", "2a", 0, 0, 0], ["P", "4h", 0, 0.2602, 0.5], ["P", "4i", 0.2753, 0, 0.5478]], "relaxed_in": "r²SCAN+rVV10", "starting_structure": "a calculated one from the Alexandria database"}, "ground_state": {"method": "r²SCAN+rVV10", "program": "dft", "energy_above_hull_meV_per_atom": 113, "magnetic_order": "ferromagnetic", "kind_of_order_is_decided_in_this_method": false}, "notes_on_the_results": {"notes": ["The plasma frequency is 0.71 eV along a, 0.64 along b and 0.45 normal to the ab plane, with a root mean square of 0.61.", "The resistivity times λ is 214 × 10⁻¹⁶ Ω m² at 2° from a, 309 along b and 671 at 2° from the normal to the ab plane, with a harmonic mean of 319.", "The mean plasma frequency is 0.41 eV for the majority spin and 0.45 eV for the minority spin, which add in squares. In these sums the two spins have 0.13 and 0.03 states per eV and atom, with root-mean-square velocities of 1.54 and 3.66 × 10⁵ m/s. With one relaxation time, the current's spin polarisation is 10%, in favour of the minority spin.", "In this method it has few carriers, whose number rests on a slight overlap of the bands, so these figures are only rough.", "The remaining notes are on the crystal's structure and ground state.", "The magnetic order is undecided, since no order with opposed spins was tried. DFT often gives a metal weak moments that the real one lacks, so this one's may not be real."]}, "run_times": {"this_property": ["r²SCAN+rVV10 single point with band energies, 5 runs (13 atoms, 162 k-points, spin-polarised): from 37 s (bands at 39 k-points) to 94 s (bands at 320 k-points) on 16 vCPUs (AMD EPYC), summing to 5.8 min.", "BoltzTraP2, band interpolation and Boltzmann transport, 3 runs (13 atoms, 4 bands): from 2 s (39 irreducible k-points) to 2 s (282 irreducible k-points) on 4 vCPUs (AMD EPYC), summing to 6 s.", "Together these used 93 vCPU-minutes."]}}